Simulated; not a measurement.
{"formula": "C7H6NNaO3S2", "space_group": "P2_12_12_1", "property": "surface energy and band edges", "of": {"face": "(0 1 2)", "termination": "O (out of NaHOS), with H at 0.18 Å, H at 0.47 Å, H at 0.76 Å, NaHS (out of NaHOS) at 1.16 Å and HO at 1.40 Å beneath it as cut"}, "method": {"name": "r²SCAN+rVV10 on a slab, with HSE06 for the band edges that are marked so", "program": "dft", "known_error": "In our tests on ten faces, ionisation energies were on average 0.4 eV off in HSE06 and 0.8 in r²SCAN, and up to 1.1 and 1.7 too low (MgO), and seven faces' affinities 0.3 and 0.4 eV off on average, and up to 0.9 and 1.2; the surface energy is untested."}, "notes": ["The band edges are the crystal's own, and leave out the face's states in the gap.", "Layers, chains or molecules can stay where the learned potential left them, with forces under the limit, so the outer atoms' moves are unsure.", "The cut isn't flat, but goes round some atoms.", "The cut breaks 4.3 Na–O (2.32 to 2.41 Å) bonds per nm², for the two new faces together.", "The slab is bare and stoichiometric. A learned potential (PET-OMat) chose its cut and starting positions, from which r²SCAN+rVV10 relaxed it, with its middle held. A reconstruction may have been missed.", "The remaining notes are on the crystal's structure and ground state.", "The gap in r²SCAN+rVV10 is typically 20 to 30% too narrow, by our tests."], "values": {"surface_energy_J_per_m2": 0.21, "ionisation_energy_eV": 6.06, "electron_affinity_eV": 3.4, "ionisation_energy_hse06_eV": 6.57, "electron_affinity_hse06_eV": 3.08, "gap_at_face_eV": 2.25, "filled_surface_states_above_valence_top_eV": 0.28, "empty_surface_states_below_conduction_bottom_eV": 0.13, "tensile_surface_stress_averaged_over_directions_N_per_m": 0.0, "outer_atoms_move_out_from_slab_middle_A": {"O": -0.16}}, "structure": {"cell": {"a": 4.602, "b": 7.447, "c": 26.122}, "sites": [["Na", "4a", 0.0012, 0.1716, 0.2454], ["C", "4a", 0.0285, 0.3087, 0.4472], ["C", "4a", 0.1048, 0.4413, 0.9023], ["C", "4a", 0.0969, 0.8321, 0.6294], ["C", "4a", 0.0898, 0.4706, 0.4718], ["C", "4a", 0.173, 0.6022, 0.8783], ["C", "4a", 0.1487, 0.2692, 0.3996], ["C", "4a", 0.2244, 0.4034, 0.9499], ["O", "4a", 0.1739, 0.9345, 0.299], ["O", "4a", 0.1988, 0.2489, 0.6873], ["O", "4a", 0.2093, 0.5827, 0.7771], ["N", "4a", 0.1701, 0.9088, 0.6739], ["H", "4a", 0.1141, 0.7119, 0.0347], ["H", "4a", 0.0392, 0.9197, 0.3281], ["H", "4a", -0.0047, 0.4974, 0.5091], ["H", "4a", 0.1744, 0.2783, 0.9691], ["H", "4a", 0.1009, 0.1447, 0.3802], ["H", "4a", 0.1339, 0.0629, 0.8143], ["S", "4a", 0.001, 0.0995, 0.6815], ["S", "4a", 0.2117, 0.6285, 0.6107]], "relaxed_in": "r²SCAN+rVV10", "starting_structure": "a measured one from the Crystallography Open Database", "slab": {"atoms": 240, "thickness_A": 19.4, "surface_cell": {"a": 4.6, "b": 30.07, "gamma": 90.0}}}, "ground_state": {"method": "r²SCAN+rVV10", "program": "dft", "energy_above_hull_meV_per_atom": 217, "magnetic_order": "none"}, "notes_on_the_results": {"notes": ["Another cut of this face gives 0.23 J/m².", "The remaining notes are on the crystal's structure and ground state.", "Its volume ends 6% smaller than in the measured structure from which it began. The calculation leaves out thermal and zero-point expansion."]}, "run_times": {"this_property": ["The learned potential PET-OMat, first guess at the structure, which DFT may not use (80 atoms): 53 s on 4 vCPUs (AMD EPYC).", "The learned potential PET-OMat, screening and relaxations of candidate slabs, 6 runs: from 10 s (at most 128 atoms) to 16 min (at most 200 atoms, 1 face) on 16 vCPUs (AMD EPYC), summing to 48 min.", "r²SCAN+rVV10 relaxation in a fixed cell, 8 runs (cell with vacuum): from 44 s (80 atoms, 12 k-points, 5 steps) to 6.1 min (160 atoms, 4 k-points, 15 steps) on 16 vCPUs, summing to 20 min.", "r²SCAN+rVV10 single point, 15 runs: from 12 s (80 atoms, 20 k-points) to 2.1 min (160 atoms, 5 k-points, cell with vacuum) on 16 vCPUs, summing to 15 min.", "r²SCAN+rVV10 single point with band energies, 5 runs: from 22 s (80 atoms, 15 k-points, bands at 1 k-point) to 8.0 min (240 atoms, 5 k-points, bands at 13 k-points, cell with vacuum) on 16 vCPUs (Intel Xeon), summing to 25 min.", "HSE06 single point with band energies (80 atoms, 15 k-points, bands at 4 k-points): 53 s on 32 vCPUs (AMD EPYC).", "HSE06 single point, 4 runs (cell with vacuum): from 91 s (80 atoms, 6 k-points) to 4.2 min (160 atoms, 3 k-points) on 16 vCPUs, summing to 12 min.", "Together these used 32 vCPU-hours.", "These runs were for 4 cuts of its faces together."]}}